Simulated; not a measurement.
{"formula": "La2Rh4InSb3", "space_group": "P-4m2", "property": "magnetic ground state among collinear orders", "method": {"name": "r²SCAN", "program": "dft", "known_error": "On metals with no moment on V to Ni or in an f shell in our tests, it told rightly whether a magnet has a net moment or is an antiferromagnet in 4 of 7, gave moments to 7 of 18 that have no magnetic order, and made weak magnets' moments several times too large. Its competing phases and elements may have used any of our builds. Put on one zero, their energies agreed within 0.13 meV per atom in nine of ten, but about one magnetic run in fifty ended in another state."}, "notes": ["The moments are spins alone, and a site's is that within a sphere whose radius is about 0.4 of its atom's shortest bond.", "A label such as Rh1 counts that element's sites, in the structure's order.", "The values with spin–orbit coupling rest on a further run, with no atom moved and the spins started along c. All the others leave it out.", "The polarisation is averaged over about 0.1 eV.", "The magnetic orders were compared without spin–orbit coupling, which is strong on Rh, and can change which is lowest."], "caution": "Some of these results are doubtful; see the notes after them.", "values": {"magnetic_order": "ferromagnetic", "kind_of_order_is_decided_in_this_method": false, "net_moment_μB_per_formula_unit": 0.82, "magnetisation_T": 0.044, "site_moments_μB": {"Rh1": 0.36, "Rh2": 0.36}, "spin_polarisation_at_fermi_level_percent": 22, "with_spin_orbit": {"sizes_of_spin_moments_μB": {"Rh": {"from": 0.01, "to": 0.33}}, "net_spin_moment_μB_per_formula_unit": 0.67}, "without_it_on_the_same_k_points": {"sizes_of_spin_moments_μB": {"Rh": {"from": 0.01, "to": 0.34}}, "net_spin_moment_μB_per_formula_unit": 0.69}, "list_of_orders": [{"order": "parallel spins", "energy_meV_per_magnetic_atom": 0}, {"order": "spins opposed in none of the Rh1–Rh2 pairs at 3.17 Å, none of the Rh1–Rh1 pairs at 4.49 Å and all at 10.76 Å", "energy_meV_per_magnetic_atom": 0.6}, {"order": "spins opposed in all of the Rh1–Rh1 pairs at 4.49 Å and all at 10.76 Å (0.3 μB on only half of the Rh)", "energy_meV_per_magnetic_atom": 12.9}]}, "structure": {"cell": {"a": 4.49, "c": 10.761}, "sites": [["La", "2g", 0, 0.5, 0.2484], ["Rh", "1a", 0, 0, 0], ["Rh", "1b", 0.5, 0.5, 0], ["Rh", "2g", 0, 0.5, 0.632], ["In", "1c", 0.5, 0.5, 0.5], ["Sb", "1d", 0, 0, 0.5], ["Sb", "2g", 0, 0.5, 0.8704]], "relaxed_in": "r²SCAN", "starting_structure": "a calculated one from the Alexandria database"}, "ground_state": {"method": "r²SCAN", "program": "dft", "energy_above_hull_meV_per_atom": 0}, "notes_on_the_results": {"notes": ["By their coarse meshes of k-points, the list's energies can be several meV off.", "The magnetic order is undecided, since the lowest states are too close to rank with confidence. One of them has opposed spins and no net moment, and the values are for another. DFT often gives a metal weak moments that the real one lacks, so this one's may not be real.", "No state is clearly lower than this one, of those found from 11 collinear starts. The list's distances and energies, per magnetic atom, are from rougher runs with fewer k-points, on the structure relaxed from parallel spins. With the full k-points, and relaxed only where that promised a gain, the best other state lies 0.1 meV per magnetic atom lower. That is so slight that parallel spins are shown by convention. The list leaves out further states, from +12.9 up. The atoms that count as magnetic here are half of the Rh."]}}